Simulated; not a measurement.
{"formula": "Ca2InF7", "space_group": "P2_1/c", "property": "electric field gradients and quadrupole couplings", "method": {"name": "r²SCAN", "program": "dft", "known_error": "In our tests on 74 crystals, 83 quadrupole couplings of various elements lay typically 10% from the measured ones, and within 25% four times in five, though small ones can be far off."}, "notes": ["The gradients are for atoms at rest. Vzz is the tensor's principal value of largest size. A coupling is the size of eQVzz/h, for the isotope's tabulated quadrupole moment Q (Stone, IAEA, INDC(NDS)-0833, 2021). A site's number counts its element's sites in the structure's order.", "Spin–orbit coupling is left out, which can move the gradients at and beside In. In our tests it moved some heavy elements' by next to nothing, and Bi's in Bi₂Se₃ by over half.", "The remaining notes are on the crystal's structure and ground state.", "The gap of a halide in r²SCAN is typically 25 to 35% too narrow, by our tests."], "caution": "Some of these results are doubtful; see the notes after them.", "values": {"sites": {"Ca1": {"Vzz_1e21_V_per_m2": 1.19, "asymmetry": 0.75, "isotope": "43Ca", "quadrupole_coupling_size_MHz": 1.17, "highest_NQR_line_MHz": 0.236}, "Ca2": {"Vzz_1e21_V_per_m2": 1.74, "asymmetry": 0.75, "isotope": "43Ca", "quadrupole_coupling_size_MHz": 1.71, "highest_NQR_line_MHz": 0.345}, "In": {"Vzz_1e21_V_per_m2": -4.15, "asymmetry": 0.5, "Vzz_axis": "at 47° to its shortest bond (to F)", "isotope": "115In", "quadrupole_coupling_size_MHz": 77.5, "highest_NQR_line_MHz": 12.6}, "F1": {"Vzz_1e21_V_per_m2": 4.61, "asymmetry": 0.2}, "F2": {"Vzz_1e21_V_per_m2": 4.24, "asymmetry": 0.23}, "F3": {"Vzz_1e21_V_per_m2": 7.45, "asymmetry": 0.44}, "F4": {"Vzz_1e21_V_per_m2": 7.13, "asymmetry": 0.39}, "F5": {"Vzz_1e21_V_per_m2": -6.0, "asymmetry": 0.85}, "F6": {"Vzz_1e21_V_per_m2": 4.79, "asymmetry": 0.2}, "F7": {"Vzz_1e21_V_per_m2": 4.8, "asymmetry": 0.26}}}, "structure": {"cell": {"a": 5.29, "b": 11.753, "c": 7.967, "beta": 90.66}, "sites": [["Ca", "4e", 0.2295, 0.0625, 0.3252], ["Ca", "4e", 0.2292, 0.722, 0.4439], ["In", "4e", 0.2803, 0.1258, 0.7882], ["F", "4e", 0.0017, 0.2419, 0.3096], ["F", "4e", 0.0057, 0.1036, 0.5821], ["F", "4e", 0.1846, 0.5453, 0.2936], ["F", "4e", 0.2085, 0.1461, 0.0443], ["F", "4e", 0.3504, 0.5729, 0.6246], ["F", "4e", 0.5, 0.2224, 0.2952], ["F", "4e", 0.4977, 0.1028, 0.5686]], "relaxed_in": "r²SCAN", "starting_structure": "a guess, made by putting other elements into another crystal's structure, and relaxing or resizing it with learned potentials"}, "ground_state": {"method": "r²SCAN", "program": "dft", "energy_above_hull_meV_per_atom": 3, "magnetic_order": "none"}, "notes_on_the_results": {"notes": ["By Löwdin's projections, In's p orbital along the axis of Vzz holds 0.36 electrons, and the two across it 0.34 each on average. These counts move charge from anions to cations, so they compare only between sites with like neighbours, and to about 0.03 electron. In our tests an imbalance of under 0.2 electron followed the gradient poorly.", "Where the asymmetry is near 1, Vzz's sign and axis say little."]}, "run_times": {"this_property": ["r²SCAN single point with electric field gradients (40 atoms, 84 k-points): 21 s on 16 vCPUs (AMD EPYC).", "r²SCAN single point (40 atoms, 84 k-points): 33 s on 16 vCPUs (AMD EPYC).", "Together these used 14 vCPU-minutes."]}}